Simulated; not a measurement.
{"formula": "Fe5B3", "space_group": "I4/mcm", "property": "orbital make-up of the electronic states", "method": {"name": "r²SCAN, with Löwdin's projections of the states", "program": "our DFT code", "known_error": "In our tests on 61 crystals, our DFT code and VASP agreed within 0.05 eV on a centre and 1 point on a share nine times in ten, but another choice of orbitals often changes a share by 10 to 60% of itself, and typically moves a centre by 0.1 eV, or by 0.3 for an early metal's d and 0.7 for a metal's p."}, "notes": ["Our DFT code projects the states on free atoms' orbitals, made orthogonal by Löwdin's method, and our own script averages over energy, so counts and shares are approximate.", "A shell's centre is the mean energy of the middle 80% of its filled states, over all its element's atoms, and its marks are the means around their 10% and 90% points. Its count includes its share of the bonds, so a formally empty shell has one too.", "Energies are from the Fermi level, and states are counted down to −12 eV, or −17 for B 2p. A shell may have gaps between its marks, so its centre is a mean and needn't be a level. Weight in a distant band can pull a mark far out, and the centre too.", "Densities of states are of both spins, and are converged to about 5%, except beside narrow peaks and in dips. Those at the Fermi level are averaged over about 0.1 eV, so beside a steep edge they take in its tail.", "The rest of the states lies in shells that aren't named, such as most elements' outer s, or in no orbital, as between the atoms. Most metals' empty p shells aren't projected on, so their neighbours' counts and shares take in part of that weight.", "The remaining notes are on the crystal's structure and ground state.", "r²SCAN puts the magnetic metals Cr, Fe and Co too low in energy beside many of their compounds, so one that has been made can seem unstable, most of all where that element is among its competing phases.", "r²SCAN can give a metal moments that are too large, or that the real one lacks, and can choose the wrong order."], "structure": {"cell": {"a": 5.377, "c": 9.922}, "sites": [["Fe", "4c", 0, 0, 0], ["Fe", "16l", 0.1705, 0.6705, 0.1466], ["B", "4a", 0, 0, 0.25], ["B", "8h", 0.3819, 0.8819, 0]], "relaxed_in": "r²SCAN", "starting_structure": "a calculated one, made by putting other elements into a structure from the Materials Project or the Crystallography Open Database and relaxing it with the learned potential PET-OMat"}, "values": {"filled_shells": {"Fe 3d": {"electrons_per_atom": 6.7, "centre_eV": -3.21, "lower_mark_eV": -5.8, "upper_mark_eV": -1.3}, "B 2p": {"electrons_per_atom": 2.8, "centre_eV": -4.92, "lower_mark_eV": -8.5, "upper_mark_eV": -1.8}}, "states_at_the_fermi_level_per_eV_per_atom": 0.46, "mean_states_per_eV_per_atom_in_ranges_from_the_fermi_level": {"−1.5 to 0 eV": 0.42, "−0.3 to 0 eV": 0.41, "0 to 0.3 eV": 0.49, "0 to 1.5 eV": 0.71}, "shares_at_the_fermi_level_percent": {"Fe 3d": 76, "B 2p": 17, "the rest": 6}, "states_at_the_fermi_level_per_eV_per_atom_of_its_element": {"Fe 3d": 0.56, "B 2p": 0.21}}, "ground_state": {"method": "r²SCAN", "program": "our DFT code", "energy_above_hull_meV_per_atom": 12, "magnetic_order": "ferromagnetic"}, "notes_on_the_results": {"notes": ["Within 1.5 eV of the Fermi level the density of states, per eV and atom and averaged over about 0.1 eV, is highest (0.92) at +1.25 eV. Within 1.5 eV of the Fermi level it is lowest (0.30) at −0.55 eV."]}, "run_times": {"this_property": ["Our DFT code, r²SCAN single point with density of states (16 atoms, 8×8×8 k-mesh, 14×14×14 k-mesh for the density of states, spin-polarised): 51 s on 16 vCPUs (AMD EPYC)."]}}